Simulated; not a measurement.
{"formula": "CaCr2Al20", "space_group": "Fd-3m", "property": "Bader charges", "method": {"name": "r²SCAN, with Bader's analysis of the density", "program": "our DFT code", "known_error": "In our tests on over 100 crystals, our DFT code's and VASP's mean charges of an element differed by 0.01 e in the median, and by about 0.3 e at most, in perchlorates, where our DFT code's match a calculation with all the electrons."}, "notes": ["Sites are numbered by element in the order of the structure's list, and are given only where an element's atoms differ by 0.05 e or more.", "A Bader charge is not an oxidation state: in a salt it's usually smaller, and in an alloy it also counts how the atoms share the space.", "Our own script averages the atoms' charges, and gives any maximum of the density on a bond between two like atoms of a non-metal or metalloid to those atoms.", "Electrons between the atoms, as in an electride, count as an atom's unless the density has a maximum there.", "The remaining notes are on the crystal's structure and ground state.", "r²SCAN puts the magnetic metals Cr, Fe and Co too low in energy beside many of their compounds, so one that has been made can seem unstable, most of all where that element is among its competing phases.", "r²SCAN can give a metal moments that are too large, or that the real one lacks, and can choose the wrong order."], "structure": {"origin_choice": 2, "cell": {"a": 14.382}, "sites": [["Ca", "8a", 0.125, 0.125, 0.125], ["Cr", "16d", 0.5, 0.5, 0.5], ["Al", "16c", 0, 0, 0], ["Al", "48f", 0.4884, 0.125, 0.125], ["Al", "96g", 0.0584, 0.0584, 0.3262]], "relaxed_in": "r²SCAN", "starting_structure": "a calculated one from the Materials Project"}, "values": {"mean_charges_e": {"Ca": 1.25, "Cr": -1.5, "Al": 0.09}, "charges_of_unlike_sites_e": {"Al1": 0.0, "Al2": 0.22, "Al3": 0.03}, "mean_basin_volumes_Å3": {"Ca": 13.0, "Cr": 18.8, "Al": 16.1}}, "ground_state": {"method": "r²SCAN", "program": "our DFT code", "energy_above_hull_meV_per_atom": 6, "magnetic_order": "ferromagnetic"}, "run_times": {"this_property": ["Our DFT code, r²SCAN single point with Bader charges (46 atoms, 5×5×5 k-mesh, spin-polarised): 2.2 min on 16 vCPUs (AMD EPYC)."]}}